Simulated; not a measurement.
{"property": "XPS core-level shifts at a defect", "host": "zinc-blende CdTe", "formula": "CdTe", "space_group": "F-43m", "defect": "Sn on a site of Cd", "symbol": "Sn_Cd(+2)", "charge": 2, "series": ["Core-level shifts of the host's atoms around a guest on a site of Cd in zinc-blende CdTe"], "method": "Every value is calculated by DFT, and not measured, in the plane-wave PAW program VASP 6.6.1. The cell has 216 sites, on a lattice from r²SCAN in our DFT code, with one mean-value k-point, a cutoff of 320 eV and the PAW files Cd, Sn_d and Te_GW. The start is the lowest state of this charge in an earlier search of many sites, shapes and spins, in r²SCAN and HSE06. Its relaxation is in the meta-GGA r²SCAN, as a closed shell. That state's bonds, charges and core levels are used to choose at most three atoms, within 5.5 Å of the defect. On that structure, r²SCAN, the screened hybrid HSE06 and the GGA PBEsol give each one's binding energy as the difference of two total energies (ΔSCF), without and with a whole core hole. Its electron leaves the cell, the valence electrons relax, and the atoms and the other core electrons are held. The hole has no spin, and there is no spin–orbit coupling. Such an energy holds a constant of the PAW file, so only its shift is given, from a reference in the same supercell. Our own code aligns each cell with the perfect one by its far atoms' core levels, and takes out the potential of a charged defect's images, as Kumagai and Oba's point charges (Phys. Rev. B 89, 195205) in the crystal's calculated static permittivity. Bader charges are from critic2, with the smooth valence density summed in the whole density's basins, so they can differ from all-electron ones. The warm-ups start from neutral atoms' density, which in a charged cell draws a harmless warning from VASP's mixer (BRMIX).", "definitions": "A positive shift is to a higher binding energy. It's that between two peaks of one sample, with one Fermi level, in the limit of few defects. A defect that moves the Fermi level also moves all the peaks together, which isn't counted. A charged defect's own potential is counted, with no screening by free carriers or by a nearby defect of the other sign. The initial-state part is from the Kohn–Sham core level in the ground state, and the screening part is the rest, which is negative where the electrons screen the hole better than at the reference. The final state is the one that an SCF with a closed shell reached, and there are no satellites, widths or intensities. Few atoms lie beside a dilute defect, so a shift doesn't show that its peak could be seen. A small v is a vacancy.", "lab_check": "This method missed its lab check, whose mark was a mean miss of 25%. On 36 shifts of a host's atom with one or two known bonds changed, r²SCAN's mean miss was 0.63 eV, or 56% of the measured shifts' mean size (59% in HSE06 and 52% in PBEsol). Of the 34 that were measured at 0.3 eV or more, it gave 33 the right sign and 1 almost no shift, but it gave the smaller shift of Si–H in silicon the wrong sign. All are lines of O, C, Si, Ge or As, so no metal's line was checked, and none was measured at a lone defect in a bulk crystal. They are of the same bond at a surface, at an interface or in a film, where its strain, screening and charge differ. Our shift was too large in 13 of the 14 where our defect was charged (mostly O–H), and too small in 15 of the 22 where it was neutral. On 6 shifts between two forms of a guest, mostly in heavily doped or implanted samples, r²SCAN's mean miss was 2.55 eV (89%), with every sign right. Most of that miss is from two shifts in SiO₂ between forms of opposite charge, which it made about 2.5 times too large.", "known_error": "In our tests in r²SCAN, a cell about twice as large moved 35 shifts at 16 charged defects by a mean 0.02 eV (1.5% of their mean size) and at most 0.08, and 12 shifts at 6 neutral ones by a mean 0.04 eV (6%) and at most 0.15, at a deep defect in silicon. A cutoff of 600 eV with harder PAW files for the light elements moved 20 shifts by a mean 0.01 eV (0.7%). Like atoms' core levels in the perfect cells differ by up to 0.04 eV, and mostly by under 0.01, so a shift of under 0.1 eV means little. Searching 47 defects again, with three times the random moves, found a state that was over 0.1 eV lower at 5 of their 154 stable charges (3%), all in oxides.", "lines": [{"line": "Sn 3d", "atom": "Sn1", "which": "the defect's own Sn", "neighbours_in_r²SCAN": "4 Te at 2.81 Å", "Bader_charge_in_r²SCAN_e": 0.82, "against": "the line of Sn_Cd(0) in the same crystal", "no_value": {"r²SCAN": "With the core hole, a level was partly filled."}}, {"line": "Te 3d", "atom": "Te4", "which": "the Te whose bonds the defect changes most, or one of several such, which is on or near a site of its own, 2.8 Å from the nearest part of the defect", "neighbours_in_r²SCAN": "1 Sn at 2.81 Å and 3 Cd at 2.96 Å", "Bader_charge_in_r²SCAN_e": -0.52, "against": "the line of Te in the perfect crystal", "note": "With the hole the lowest empty level lies only 0.11 eV in PBEsol above the highest filled one, at this k-point, and the far atoms feel only part of the charge that they do of a hole in the perfect crystal (71% in PBEsol). So some charge may have fallen towards that hole, or another final state may lie close by, and this shift is less sure.", "shift_eV": {"r²SCAN": 1.05, "HSE06": 1.11, "PBEsol": 0.93}, "agreement_between_methods": "The three methods agree on the sign. They span 0.18 eV, or 17% of their mean size.", "parts_in_r²SCAN_eV": {"initial_state": 1.18, "screening": -0.13}, "alignment_and_images_included_in_r²SCAN_eV": 0.39, "reference_sites_in_r²SCAN": [{"neighbours": "4 Cd at 2.84 Å", "Bader_charge_e": -0.6}]}, {"line": "Cd 3d", "atom": "Cd16", "which": "of the Cd at and around the defect, the one with the largest initial-state shift, which is on or near a site of its own, 4.7 Å from the nearest part of the defect", "neighbours_in_r²SCAN": "4 Te at 2.81 to 2.96 Å", "Bader_charge_in_r²SCAN_e": 0.59, "against": "the line of Cd in the perfect crystal", "shift_eV": {"r²SCAN": 0.57, "HSE06": 0.59, "PBEsol": 0.53}, "agreement_between_methods": "The three methods agree on the sign. They span 0.06 eV, or 11% of their mean size.", "parts_in_r²SCAN_eV": {"initial_state": 0.58, "screening": -0.01}, "alignment_and_images_included_in_r²SCAN_eV": 0.38, "reference_sites_in_r²SCAN": [{"neighbours": "4 Te at 2.84 Å", "Bader_charge_e": 0.6}]}], "structure_in_r²SCAN": {"shape": "One Sn lies on a 4-fold site of Cd, with 4 Te at 2.81 Å.", "largest_force_eV_per_Å": 0.01, "triplet_above_the_closed_shell_at_this_structure_and_k_point_eV": 1.0, "nearest_and_most_shifted_atoms": {"columns": "atom, x, y and z (Å from the defect's middle), Bader charge (e), and initial-state shift (eV; Cd 3d, Sn 3d and Te 3d) from its own site in the perfect crystal, or for one of the defect's own atoms from its reference", "rows": ["Sn1 0.000 0.000 0.000 +0.82 +1.85", "Te2 1.624 -1.623 -1.620 -0.52 +1.18", "Te3 -1.620 -1.624 1.624 -0.52 +1.18", "Te4 1.623 1.620 1.625 -0.52 +1.18", "Te5 -1.623 1.623 -1.623 -0.52 +1.18", "Cd6 0.087 3.330 -3.328 +0.59 +0.58", "Cd7 -3.327 0.086 3.330 +0.59 +0.58", "Cd8 -0.087 -3.330 -3.328 +0.59 +0.58", "Cd9 3.330 3.329 -0.085 +0.59 +0.58", "Cd10 -3.329 3.330 0.087 +0.59 +0.58", "Cd11 3.330 -3.329 0.088 +0.59 +0.58", "Cd12 3.329 -0.087 3.331 +0.59 +0.58", "Cd13 0.088 -3.329 3.331 +0.59 +0.58", "Cd14 3.332 0.087 -3.329 +0.59 +0.58", "Cd15 -0.087 3.329 3.332 +0.59 +0.58", "Cd16 -3.332 -0.086 -3.329 +0.59 +0.58"]}, "references": {"Sn_Cd(0)": "One Sn lies on a 4-fold site of Cd, with 4 Te at 3.05 to 3.06 Å."}, "primitive_cell_Å": ["3.2787 -3.2787 0.0000", "-3.2787 0.0000 -3.2787", "3.2787 3.2787 0.0000"], "supercell_matrix": [[-3, -6, -3], [-3, 0, 3], [-3, 0, -3]], "nearest_image_Å": 19.7}, "run_times": ["r²SCAN relaxation in VASP, with core levels and a triplet's single point, 2 runs (216 atoms): 3,583 to 4,102 s each on 16 vCPUs (AMD EPYC).", "r²SCAN relaxation of the perfect cell in VASP, with core levels (216 atoms): 1,719 s on 16 vCPUs (AMD EPYC).", "r²SCAN single point in VASP, and its Bader charges in critic2, 3 runs (216 atoms): 1,005 to 2,111 s each on 16 vCPUs (AMD EPYC, Intel Xeon).", "r²SCAN single points without a core hole and with each, in VASP, from a semilocal warm-up, 4 runs (216 atoms): 1,744 to 6,535 s each on 16 vCPUs (AMD EPYC, Intel Xeon).", "HSE06 single point without a core hole, in VASP, from a semilocal warm-up, 2 runs (216 atoms): 5,432 to 6,355 s each on 16 vCPUs (AMD EPYC, Intel Xeon).", "HSE06 single point with a core hole, in VASP, from a semilocal warm-up, 4 runs (216 atoms): 4,794 to 8,454 s each on 16 vCPUs (AMD EPYC).", "PBEsol single points without a core hole and with each, in VASP, from a semilocal warm-up, 3 runs (216 atoms): 1,318 to 2,425 s each on 16 vCPUs (AMD EPYC, Intel Xeon).", "PBEsol single point without a core hole, in VASP, from a semilocal warm-up (216 atoms): 646 s on 16 vCPUs (Intel Xeon)."]}